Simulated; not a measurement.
{"formula": "Ti3C2N", "space_group": "Immm", "property": "orbital make-up of the electronic states", "method": {"name": "r²SCAN, with Löwdin's projections of the states", "program": "our DFT code", "known_error": "In our tests on 61 crystals, our DFT code and VASP agreed within 0.05 eV on a centre and 1 point on a share nine times in ten, but another choice of orbitals often changes a share by 10 to 60% of itself, and typically moves a centre by 0.1 eV, or by 0.3 for an early metal's d and 0.7 for a metal's p."}, "notes": ["Our DFT code projects the states on free atoms' orbitals, made orthogonal by Löwdin's method, and our own script averages over energy, so counts and shares are approximate.", "A shell's centre is the mean energy of the middle 80% of its filled states, over all its element's atoms, and its marks are the means around their 10% and 90% points. Its count includes its share of the bonds, so a formally empty shell has one too.", "What a shell has below the lowest energy that is counted, as in the 2s bands of N, O and F, is left out, so its count can be short.", "Energies are from the Fermi level, and states are counted down to −12 eV. A shell may have gaps between its marks, so its centre is a mean and needn't be a level. Weight in a distant band can pull a mark far out, and the centre too.", "Densities of states are of both spins, and are converged to about 5%, except beside narrow peaks and in dips. Those at the Fermi level are averaged over about 0.1 eV, so beside a steep edge they take in its tail.", "The rest of the states lies in shells that aren't named, such as most elements' outer s, or in no orbital, as between the atoms. Most metals' empty p shells aren't projected on, so their neighbours' counts and shares take in part of that weight."], "values": {"filled_shells": {"Ti 3d": {"electrons_per_atom": 2.6, "centre_eV": -3.79, "lower_mark_eV": -7.8, "upper_mark_eV": -1.3}, "C 2p": {"electrons_per_atom": 3.4, "centre_eV": -3.62, "lower_mark_eV": -5.6, "upper_mark_eV": -1.9}, "N 2p": {"electrons_per_atom": 4.2, "centre_eV": -4.94, "lower_mark_eV": -6.2, "upper_mark_eV": -2.9}}, "states_at_the_fermi_level_per_eV_per_atom": 0.25, "mean_states_per_eV_per_atom_in_ranges_from_the_fermi_level": {"−1.5 to 0 eV": 0.14, "−0.3 to 0 eV": 0.21, "0 to 0.3 eV": 0.29, "0 to 1.5 eV": 0.43}, "shares_at_the_fermi_level_percent": {"Ti 3d": 76, "C 2p": 15, "N 2p": 7, "the rest": 2}, "states_at_the_fermi_level_per_eV_per_atom_of_its_element": {"Ti 3d": 0.38, "C 2p": 0.11, "N 2p": 0.098}}, "structure": {"cell": {"a": 3.035, "b": 4.291, "c": 9.117}, "sites": [["Ti", "2a", 0, 0, 0], ["Ti", "4i", 0, 0, 0.3326], ["C", "4j", 0.5, 0, 0.1672], ["N", "2d", 0.5, 0, 0.5]], "relaxed_in": "r²SCAN", "starting_structure": "a calculated one from the Alexandria database"}, "ground_state": {"method": "r²SCAN", "program": "our DFT code", "energy_above_hull_meV_per_atom": 0, "magnetic_order": "none"}, "notes_on_the_results": {"notes": ["Within 1.5 eV of the Fermi level the density of states, per eV and atom and averaged over about 0.1 eV, is highest (0.63) at the upper end of that range. Within 1.5 eV of the Fermi level it is lowest (0.11) at −1.15 eV."]}, "run_times": {"this_property": ["Our DFT code, r²SCAN single point with density of states (6 atoms, 12×12×12 k-mesh, 23×23×23 k-mesh for the density of states): 19 s on 16 vCPUs (AMD EPYC)."]}}